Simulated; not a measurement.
{"formula": "Sc2AgGa2", "space_group": "P4/mbm", "property": "optical response and colour of a metal", "method": {"name": "r²SCAN", "program": "dft", "known_error": "In our tests on 21 metals, its reflectance near 633 nm missed the measured one by 4 percentage points in the median, but by 19 to 28 in copper, TiN and AuAl₂, and in an earlier test by 38 in VN."}, "notes": ["The spectrum is that of independent particles, without local fields or spin–orbit coupling. The free electrons' damping isn't calculated, but taken as 0.1 eV. The transitions between bands are smeared by 0.1 eV, and their lifetimes, which would smooth peaks and dips, are left out.", "A reflectance is a flat surface's at normal incidence, and the colour is that of its mirror reflection in daylight. They and ε are means over polarisations. The film is free-standing and has that mean ε, and the sunlight is AM1.5G. The sphere is far smaller than the wavelength, and a value for a range is a mean over photon energy. The dip is the lowest clear local minimum from 390 to 750 nm, and its place is only rough.", "r²SCAN puts the filled d bands of Ag too high, so any transitions from them begin too low, in a true metal by some tenths of an eV.", "The lowest plasmon is taken as the first energy at which ε₁ rises through zero with an ε₂ under 2, or under 5 if that zero is sharp. The strongest peak of energy loss can lie far higher. Over 8 eV ε₁ often grazes zero, so the plasmon can be many eV wide, and another zero could have counted. Its energy hasn't been tested against measurement."], "values": {"unscreened_plasma_energy_of_free_electrons_eV": 3.67, "least_unscreened_plasma_energy_over_polarisations_eV": 3.43, "polarisation_of_plasmon_and_onset": "along c", "lowest_plasmon_eV": 13.46, "interband_onset_eV": null, "reflectance_percent": {"450 nm": 46, "550 nm": 50, "633 nm": 48, "650 nm": 49}, "permittivity_at_633_nm": {"ε1": -1.4, "ε2": 18}, "dip_in_reflectance": {"wavelength_nm": 610, "reflectance_percent": 47}, "interband_ε2": {"0.5 eV": 49, "0.75 eV": 35, "1 eV": 39, "1.25 eV": 23, "1.5 eV": 17, "2 eV": 18, "3 eV": 9.6, "5 eV": 12}, "plasmonic_quality_−ε1/ε2_at_633_nm": 0.08, "colour_CIELAB": {"L*": 76, "a*": -4, "b*": 3, "C*": 5}, "sunlight_absorbed_by_an_opaque_piece_percent": 43, "daylight_through_a_10_nm_film_percent": 29, "width_of_hyperbolic_range_eV": 0.0, "absorption_of_a_small_sphere_in_water_um2_per_um3": {"400 to 700 nm": 19, "700 to 1350 nm": 7.1}, "mean_interband_ε2_from_800_to_2500_nm": 32}, "structure": {"cell": {"a": 6.753, "c": 4.134}, "sites": [["Sc", "4g", 0.1676, 0.6676, 0], ["Ag", "2b", 0, 0, 0.5], ["Ga", "4h", 0.3669, 0.8669, 0.5]], "relaxed_in": "r²SCAN", "starting_structure": "a calculated one from the Open Quantum Materials Database"}, "ground_state": {"method": "r²SCAN", "program": "dft", "energy_above_hull_meV_per_atom": 0, "magnetic_order": "none"}, "notes_on_the_results": {"notes": ["The free electrons' plasma energy is 3.67 eV (3.4 across c and 4.1 along c). The plasmon is given for light polarised along c, where the crystal conducts best. That polarisation's ε₁ first rises through zero at 1.94 eV, but with an ε₂ of 4.1 that is too damped to count as a plasmon. With such a loss a zero counts only if its width is under a fifth of its energy, and this one's width is 0.45 eV. The lowest zero that is sharp, or has little loss, is the plasmon at 13.46 eV.", "Up to 8 eV, the mean ε₂ of the transitions between bands has a local peak of 12 at 5.1 eV. For light polarised along c, the ε₂ of the transitions between bands is already over 1 at 0.3 eV, the lowest energy that is looked at, so no onset is given. A clear window, in which it stays under 1 just above the plasmon, is looked for only where the plasmon lies under 5 eV.", "At 633 nm, by axis, ε is −2.2 + 25i across c and 0.35 + 4.1i along c. Depending on the polarisation, it reflects 59% across c and 26% along c, a contrast of 33 points.", "Between 0.5 and 5 eV, a small sphere of it in water absorbs with its most prominent peak at 1.80 eV, where its cross-section for each volume is 20 μm² per μm³ and ε is −2.8 + 4.3i for the polarisation that absorbs most. By 5 eV that cross-section has risen further, to 38. The sphere's plasmon needs ε₁ near −3.5 and a small ε₂.", "From 1.94 eV to 3.63 eV, ε₁ is negative for one polarisation and positive for another, and that is the widest of several such stretches. But to count as hyperbolic it has to be larger in size than ε₂ in both, and no such range is 0.05 eV wide. Within that stretch it comes nearest at 2.56 eV, where ε is −7.8 + 11i across c and 6.3 + 7.0i along c."]}, "run_times": {"this_property": ["r²SCAN single point with independent-particle optics (10 atoms, 350 k-points, 175-point k-mesh for the optics, 143 bands, k·p interpolation between the k-points): 79 s on 4 vCPUs (AMD EPYC)."]}}